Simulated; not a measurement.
{"material": "amorphous In₇₀Hf₃₀ oxide", "family": "amorphous oxide semiconductors", "design": {"base": "In", "second": "Hf", "second_percent": 30, "third": null, "third_percent": 0, "fourth": null, "fourth_percent": 0}, "nominal_atomic_percent": {"Hf": 11.32, "In": 26.42, "O": 62.26}, "method": "One cell of this glass, which learned potentials quenched from the melt and DFT then relaxed. One cell's values scatter about the glass's. Springs kept the hot anions from pairing. So fast a quench leaves more disorder than a real glass has, and the composition may really crystallise or unmix. VASP then calculated the cells in r²SCAN+rVV10 at one k-point, without spin. A cell counts as relaxed if no force is over 0.15 eV/Å. A learned potential proposes how the ions follow a strain or a field, and directions in which it slides are pinned. That can leave one cell's modulus a fifth too high. The moduli are Voigt's averages, an upper bound. Neighbours are counted within 1.32 times the cation's usual distance to its three nearest anions, and their means are over the cations. The mean bond length averages each kind of bond's median. The formation energy is from the elements' crystals and molecules, whose runs had their own cutoff and k-meshes, with no correction. The electrons' responses are plain r²SCAN's. The spectrum is of independent electrons on a finer mesh, with the empty bands raised by HSE06's shift. Tauc's line is fitted where α is 30,000 to 200,000 per cm, and no gap is given where it ends well below the cells' lowest transitions. The index is at 633 nm, from ε∞ in a finite field, with that spectrum's dispersion.", "check_against_measurements": {"summary": "Against measurements on dense films and bulk glasses of oxides and oxynitrides, this method's mean error, and its root-mean-square error in a change, were: density 1% low and 5% (45 cases); Young's modulus 18% low and 21% (29 cases); index 1% high and 3% (34 cases); dielectric constant κ 3% low and 37% (76 cases); Tauc gap 13% low and 23% (31 cases, and 1 with no value). Over amorphous materials of all sorts, they were 1% high and 2% for 50 bond lengths, and 1% high and 13% for 53 coordination numbers. No formation energy or thermal conductivity was compared.", "properties": {"density": {"bar": "met", "least_change_taken_as_resolved": "12%"}, "Young's modulus": {"bar": "missed, with an error in a change of 21% (23% among films), against a bar of 11% and 64% for predicting no change", "least_change_taken_as_resolved": "26%"}, "refractive index": {"bar": "missed, with an error in a change of 4.1% among films, against a bar of 3.5% and 19% for predicting no change", "least_change_taken_as_resolved": "7%"}, "dielectric constant κ": {"bar": "missed, with an error in a change of 37% (45% among films), against a bar of 15% and 90% for predicting no change", "least_change_taken_as_resolved": "57%"}, "mean bond length": {"bar": "missed, with an error in a change of 2.7% among films, against a bar of 2% and 22% for predicting no change", "least_change_taken_as_resolved": "4%"}, "mean coordination number": {"bar": "missed, with an error in a change of 13% (15% among films), against a bar of 10% and 69% for predicting no change", "least_change_taken_as_resolved": "17%"}}}, "atoms_in_the_cell": {"Hf": 12, "In": 26, "O": 63}, "density_g_per_cm3": 7.751, "youngs_modulus_gpa": 121.232, "mean_coordination": 5.737, "mean_bond_length_angstrom": 2.131, "formation_energy_ev_per_atom": -2.451, "bulk_modulus_gpa": 116.303, "shear_modulus_gpa": 45.704, "failures": [], "structure_from_the_learned_potential": {"cubic_cell_side_angstrom": 10.971, "positions_angstrom": {"Hf": [[3.128, 5.293, 9.485], [9.895, 3.009, 0.773], [3.617, 10.557, 5.284], [8.642, 8.123, 1.363], [2.456, 7.124, 6.282], [1.861, 2.429, 10.239], [5.609, 5.142, 4.714], [8.234, 5.702, 9.947], [7.689, 8.971, 9.28], [0.866, 1.413, 6.404], [6.306, 1.432, 4.396], [9.432, 5.816, 3.719]], "In": [[2.652, 8.095, 2.983], [6.22, 8.58, 4.383], [9.583, 0.427, 3.311], [8.286, 6.693, 6.76], [10.898, 7.794, 9.128], [9.336, 3.016, 5.208], [10.83, 4.539, 7.781], [0.538, 10.569, 0.73], [4.797, 0.093, 9.093], [5.197, 7.703, 7.664], [5.365, 2.954, 10.164], [7.327, 0.173, 0.756], [10.805, 8.961, 5.627], [8.191, 10.602, 6.384], [0.563, 5.665, 0.982], [2.109, 10.044, 8.028], [5.671, 7.286, 1.248], [1.876, 4.446, 4.934], [2.816, 8.141, 10.941], [4.164, 0.008, 1.702], [7.157, 3.281, 7.518], [7.216, 3.601, 2.199], [10.173, 0.494, 8.914], [4.136, 2.513, 7.212], [1.63, 1.91, 2.759], [3.778, 4.69, 1.88]], "O": [[8.265, 2.016, 3.627], [5.934, 1.822, 8.389], [1.46, 7.949, 4.681], [7.271, 7.978, 2.792], [9.168, 7.843, 10.335], [3.103, 3.915, 0.065], [3.655, 8.8, 6.571], [5.582, 3.896, 6.273], [4.532, 1.395, 5.201], [0.078, 1.669, 4.495], [8.65, 8.791, 7.449], [1.177, 5.603, 6.59], [9.202, 10.082, 1.55], [9.719, 6.195, 8.385], [5.061, 6.059, 2.886], [8.3, 10.85, 9.599], [3.424, 6.758, 8.099], [4.201, 6.507, 10.843], [10.731, 4.512, 4.462], [0.936, 8.35, 7.387], [1.276, 1.029, 8.406], [2.276, 0.963, 0.785], [5.39, 0.698, 0.07], [5.976, 9.468, 8.408], [0.848, 3.534, 1.203], [1.468, 4.092, 9.054], [6.117, 0.377, 2.668], [5.821, 3.32, 3.715], [2.24, 6.207, 2.106], [5.578, 3.869, 1.002], [2.857, 0.236, 3.356], [1.621, 10.562, 5.797], [3.56, 1.88, 9.397], [7.578, 5.292, 4.161], [10.781, 1.222, 1.862], [9.174, 4.26, 2.26], [7.036, 6.923, 8.655], [10.097, 6.887, 2.099], [3.309, 9.609, 9.628], [2.775, 3.515, 3.333], [3.714, 0.316, 7.266], [3.586, 5.813, 5.202], [7.354, 4.022, 9.474], [10.197, 10.957, 6.907], [1.417, 8.873, 1.426], [2.263, 2.834, 6.248], [7.707, 1.719, 6.093], [10.366, 2.664, 7.093], [0.302, 9.803, 9.759], [10.744, 1.914, 10.266], [6.258, 7.024, 5.874], [6.953, 9.005, 0.277], [7.479, 6.341, 0.693], [8.082, 2.098, 0.837], [6.391, 10.377, 5.353], [1.367, 6.711, 10.229], [9.911, 4.8, 10.694], [4.501, 4.231, 8.643], [9.58, 7.19, 5.205], [4.245, 9.007, 4.067], [9.241, 9.899, 4.614], [8.605, 4.551, 6.643], [4.181, 8.83, 1.461]]}}, "structure_relaxed_by_dft": {"cubic_cell_side_angstrom": 10.954, "positions_angstrom": {"Hf": [[3.109, 5.279, 9.476], [9.888, 2.997, 0.781], [3.628, 10.538, 5.274], [8.645, 8.121, 1.368], [2.437, 7.114, 6.285], [1.861, 2.391, 10.222], [5.595, 5.143, 4.718], [8.224, 5.695, 9.929], [7.677, 8.963, 9.279], [0.846, 1.412, 6.396], [6.289, 1.46, 4.379], [9.427, 5.833, 3.711]], "In": [[2.643, 8.074, 2.971], [6.198, 8.558, 4.364], [9.531, 0.458, 3.304], [8.274, 6.684, 6.745], [10.88, 7.782, 9.105], [9.32, 3.04, 5.194], [10.806, 4.518, 7.81], [0.493, 10.563, 0.725], [4.798, 0.093, 9.072], [5.182, 7.686, 7.664], [5.361, 2.962, 10.152], [7.307, 0.193, 0.761], [10.801, 8.98, 5.593], [8.159, 10.568, 6.362], [0.563, 5.644, 0.981], [2.091, 10.034, 8.029], [5.675, 7.258, 1.238], [1.877, 4.449, 4.931], [2.813, 8.129, 10.914], [4.145, 10.939, 1.691], [7.175, 3.246, 7.509], [7.223, 3.678, 2.203], [10.138, 0.503, 8.871], [4.129, 2.514, 7.186], [1.634, 1.901, 2.771], [3.785, 4.669, 1.883]], "O": [[8.229, 2.066, 3.612], [5.944, 1.809, 8.38], [1.448, 7.915, 4.663], [7.308, 7.948, 2.816], [9.156, 7.821, 10.321], [3.137, 3.877, 0.058], [3.654, 8.776, 6.554], [5.606, 3.872, 6.254], [4.517, 1.414, 5.194], [0.04, 1.686, 4.506], [8.639, 8.777, 7.448], [1.187, 5.575, 6.625], [9.207, 10.083, 1.528], [9.689, 6.19, 8.374], [5.057, 6.064, 2.892], [8.281, 10.844, 9.589], [3.399, 6.76, 8.107], [4.195, 6.482, 10.826], [10.722, 4.536, 4.475], [0.933, 8.335, 7.366], [1.274, 1.042, 8.398], [2.268, 0.943, 0.79], [5.378, 0.696, 0.077], [5.98, 9.461, 8.38], [0.875, 3.513, 1.176], [1.453, 4.07, 9.074], [6.1, 0.368, 2.674], [5.776, 3.335, 3.678], [2.239, 6.185, 2.108], [5.605, 3.928, 0.981], [2.853, 0.232, 3.359], [1.615, 10.551, 5.775], [3.569, 1.865, 9.384], [7.576, 5.263, 4.134], [10.764, 1.243, 1.887], [9.219, 4.27, 2.257], [7.017, 6.92, 8.661], [10.103, 6.895, 2.096], [3.327, 9.574, 9.592], [2.771, 3.511, 3.334], [3.698, 0.311, 7.25], [3.586, 5.8, 5.21], [7.338, 4.017, 9.455], [10.191, 10.91, 6.873], [1.424, 8.882, 1.417], [2.24, 2.833, 6.237], [7.699, 1.695, 6.068], [10.31, 2.63, 7.131], [0.299, 9.791, 9.727], [10.734, 1.839, 10.291], [6.247, 6.996, 5.86], [6.946, 8.984, 0.289], [7.502, 6.325, 0.718], [8.066, 2.114, 0.842], [6.336, 10.363, 5.345], [1.363, 6.688, 10.212], [9.904, 4.761, 10.643], [4.471, 4.217, 8.602], [9.574, 7.197, 5.2], [4.226, 8.986, 4.046], [9.2, 9.889, 4.583], [8.594, 4.546, 6.627], [4.188, 8.803, 1.445]]}}, "run_times": ["melt and quench on the learned potential PET-MAD-S 1.6 (with VASP's single points, to correct its pressure), 6 runs (98 to 101 atoms): 3,417 to 6,288 s each on 16 vCPUs (AMD EPYC).", "r²SCAN+rVV10 relaxation in VASP, 6 runs (98 to 101 atoms): 478 to 5,312 s each on 16 vCPUs (AMD EPYC, Intel Xeon).", "r²SCAN response to a field in VASP, 4 runs (98 atoms): 1,006 to 2,343 s each on 16 vCPUs (AMD EPYC, Intel Xeon).", "r²SCAN+rVV10 force constants in VASP, 4 runs (98 atoms): 827 to 1,723 s each on 16 vCPUs (AMD EPYC, Intel Xeon).", "r²SCAN+rVV10 elastic constants in VASP, 6 runs (98 to 101 atoms): 1,441 to 5,077 s each on 16 vCPUs (AMD EPYC, Intel Xeon).", "HSE06 levels in VASP, 4 runs (98 atoms): 228 to 322 s each on 16 vCPUs (AMD EPYC).", "r²SCAN optical spectrum in VASP, 4 runs (98 atoms): 1,321 to 1,506 s each on 16 vCPUs (AMD EPYC, Intel Xeon)."]}